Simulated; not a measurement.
{"material": "amorphous SiO₂/largely crystalline HfO₂ with an oxide layer of 50% B and 50% Ba, at 10.9×10¹⁴ cations/cm²", "family": "thinner and thicker dipole layers between amorphous silica and largely crystalline hafnia", "design": {"dopant": "B", "codopant": "Ba", "share": 50, "cations": 12}, "added_cations_1e14_per_cm2": {"B": 5.44, "Ba": 5.44}, "method": "Learned potentials made this structure. NEP89 quenched the two films, and PET-MAD relaxed them, and then, with every mass set to 25 u, melted the middle of the stack at 5000 K, held it at 3200 K for 4.5 ps, cooled it to 1400 K in 9 ps and then to 100 K, and relaxed it. r²SCAN at 500 eV (PAW, Γ point, dipole correction) then relaxed it for up to 12 steps, towards 0.12 eV/Å. Atoms tagged 0 stayed where the potentials put them, and those tagged 2 moved as one body. The undoped stacks' and crystalline oxides' values were calculated beforehand in the DFT code, with the same PAW files. A threshold shift is the vacuum step of a blank, which is the same stack with a layer of HfO₂, less this stack's. The blank's layer has as many cations as this one. What HSE06 adds to the blank is taken from a blank with eight. No cell was tested for whether bonds still join the silica to the hafnia.", "check_against_measurements": "At this dose the method failed its check. With La, Al and Y, mean shifts from the blank were 0.37 V off, where predicting no shift gives 0.29, though the three came out in the measured order. From the stack with no layer, which wasn't the check's zero, they were 0.20 V off. The measured values were interpolated or scaled from other doses, and the other elements and quantities are unchecked at this one. No measured shift was compared for B. No measured shift was compared for Ba.", "limits": "There is no silicon channel, gate metal or fixed charge, and the layer was put at the interface by hand. The potentials have no explicit long-range electrostatics. PET-MAD's energies favour large dipoles more than r²SCAN's do, so it probably exaggerates differences between layers. The slab's free faces can set its gap. The melt's height is fixed by an assumed volume for each oxide, which the added thickness mostly repeats.", "note": "This is one small glass. Its step scatters from glass to glass by 0.6 to 1.2 V, depending on the layer, so only the mean of many is a prediction. A state's shares are as the DFT code divides it among the atoms, and another division would give other shares.", "zero_of_the_shifts": "The blank only adds HfO₂ to HfO₂, which should shift nothing, yet its vacuum step lies 0.41 ± 0.05 V from that of the stack with no layer, for an unknown cause. So the zero of these shifts is unsure by about that much, and those from the blank were mostly more negative than the measured ones.", "threshold_shift_of_all_cells_V": {"mean": -1.171, "standard_error": 0.091, "cells": 126, "mean_from_the_stack_with_no_layer": -0.758}, "r2SCAN": {"vacuum_step_hafnia_less_silica_eV": -0.048, "slab_gap_eV": 2.686, "highest_filled_state_shares": {"O": 0.94, "Si": 0.0, "Hf": 0.01, "B": 0.04, "Ba": 0.02}, "lowest_empty_state_shares": {"O": 0.6, "Si": 0.39, "Hf": 0.0, "B": 0.0, "Ba": 0.01}, "threshold_shift_V": -1.843, "largest_force_left_eV_per_angstrom": 0.107, "dopants": {"B": {"effective_coordination_number": 2.92, "oxygen_bond_angstrom": 1.373, "share_of_its_oxygens_on_Si": 0.2, "share_of_its_oxygens_on_Hf": 0.4}, "Ba": {"effective_coordination_number": 5.65, "oxygen_bond_angstrom": 2.72, "share_of_its_oxygens_on_Si": 0.53, "share_of_its_oxygens_on_Hf": 0.33}}, "Si_O_Si_bridges": 43, "oxygens_on_one_Si": 10, "O_O_bonds": 0}, "structure_from_the_learned_potentials": {"cell_angstrom": [10.5, 10.5, 30.0], "elements": "O Si O O O O O O Si Si O O O Si O O O Si O O Si O O O Si Si O Si Si Si Si O O O O O O Si Si O Si O Si O O O O O Si Si O O O Si O O O Si O O Si O Si O O Si Si O O O O O Hf O O O Hf O O O O O O O O O Hf O Hf O O O O O O O Hf O O O O O Hf O Hf O O O Hf O Hf Hf Hf O O O Hf O Hf Hf O O O Hf Hf O Hf O Hf O O Hf O O O Hf O Hf Hf Hf O Hf O O B B O O O Ba O B B O Ba O O B Ba Ba B O O O Ba O O O O O Ba", "tags": "110000110001111101010001101100011000100010010101110001001001010101101000212111222211222212122122111221111212222212121111211221222122111112122111111111111111111111111111111", "positions_angstrom": [[0.653, 8.595, 12.555], [0.494, 1.492, 8.936], [7.84, 9.416, 5.536], [8.157, 5.403, 7.325], [1.144, 0.239, 5.783], [3.814, 4.537, 5.523], [6.603, 8.996, 10.358], [7.039, 0.873, 9.395], [5.002, 1.686, 6.058], [2.759, 5.348, 6.486], [5.724, 2.92, 5.313], [0.944, 4.451, 11.156], [4.561, 0.127, 9.759], [1.701, 3.006, 11.468], [2.966, 3.739, 12.492], [1.879, 4.348, 14.863], [7.448, 3.324, 8.834], [9.974, 8.136, 11.622], [1.737, 1.59, 7.905], [2.938, 9.911, 15.172], [8.158, 5.497, 5.698], [0.932, 2.723, 5.585], [3.029, 6.828, 5.904], [9.963, 6.504, 11.623], [7.015, 9.05, 11.946], [9.995, 9.21, 8.588], [9.964, 8.637, 10.06], [9.863, 4.957, 11.139], [6.322, 9.556, 6.102], [4.019, 7.942, 6.52], [8.679, 4.283, 8.376], [5.248, 5.64, 9.857], [6.215, 7.901, 12.725], [1.177, 5.092, 6.385], [6.14, 9.698, 7.72], [0.122, 8.522, 5.54], [4.468, 1.084, 12.237], [4.744, 5.787, 8.382], [5.435, 4.437, 5.767], [9.903, 0.354, 8.638], [2.32, 3.107, 13.893], [5.652, 0.36, 5.442], [0.051, 3.935, 6.163], [1.102, 2.401, 12.929], [9.838, 3.474, 7.557], [5.281, 2.605, 10.159], [8.956, 8.503, 7.576], [6.333, 2.34, 13.731], [5.674, 0.952, 13.341], [6.292, 2.236, 8.925], [4.578, 7.365, 7.957], [5.369, 8.294, 5.688], [9.338, 4.465, 5.209], [1.659, 5.41, 16.156], [8.583, 6.984, 5.298], [2.973, 9.179, 6.43], [9.37, 5.027, 9.587], [1.333, 9.26, 6.387], [5.412, 1.902, 7.604], [2.744, 2.064, 10.56], [9.041, 8.372, 5.954], [1.446, 6.778, 15.397], [1.845, 1.586, 6.285], [0.353, 4.927, 17.036], [5.596, 4.886, 7.329], [4.231, 1.448, 10.697], [6.052, 10.072, 9.288], [3.397, 1.702, 5.876], [6.838, 0.064, 12.522], [3.217, 5.222, 8.069], [0.969, 8.95, 7.943], [6.674, 5.241, 5.068], [6.433, 7.701, 24.505], [4.223, 7.771, 19.108], [10.389, 5.962, 24.879], [1.897, 4.56, 20.028], [8.282, 5.89, 19.325], [9.21, 2.512, 21.247], [2.331, 9.458, 24.926], [5.136, 9.45, 24.875], [2.65, 4.203, 23.102], [10.43, 4.214, 22.915], [1.721, 7.33, 19.767], [9.271, 2.639, 15.729], [2.332, 5.952, 24.92], [7.906, 0.704, 23.114], [6.432, 0.701, 24.502], [7.578, 9.455, 24.932], [0.182, 3.964, 20.857], [10.436, 0.705, 22.918], [6.5, 2.276, 21.07], [10.382, 2.466, 24.869], [2.655, 0.703, 23.111], [4.352, 4.159, 19.129], [5.186, 7.695, 22.917], [7.908, 7.708, 23.121], [2.732, 9.289, 19.431], [7.181, 4.23, 19.784], [6.26, 1.095, 18.871], [5.179, 4.2, 22.909], [2.326, 2.457, 24.921], [1.089, 9.672, 20.494], [5.29, 0.666, 20.673], [9.242, 9.441, 21.346], [2.823, 2.617, 19.342], [10.438, 7.719, 22.926], [1.126, 2.87, 18.018], [7.902, 4.209, 23.109], [3.77, 5.952, 23.392], [7.573, 2.454, 24.92], [9.02, 5.958, 23.405], [1.182, 4.207, 24.499], [3.139, 5.953, 19.238], [5.185, 0.697, 22.914], [6.388, 9.487, 20.469], [5.135, 5.946, 24.871], [5.371, 7.841, 20.833], [7.612, 3.052, 17.378], [10.452, 7.881, 20.716], [5.461, 4.081, 20.842], [5.131, 2.453, 24.868], [9.325, 7.654, 19.141], [3.536, 0.671, 19.626], [1.188, 7.708, 24.509], [1.182, 0.707, 24.503], [4.195, 5.923, 21.16], [3.771, 9.454, 23.397], [7.578, 5.951, 24.93], [9.015, 2.458, 23.395], [6.86, 6.634, 20.449], [10.388, 9.466, 24.89], [3.766, 2.454, 23.391], [3.923, 9.353, 21.307], [3.987, 2.614, 21.212], [7.492, 6.079, 17.532], [7.738, 2.302, 19.334], [9.781, 4.135, 18.973], [6.428, 4.202, 24.497], [10.261, 0.679, 20.767], [9.024, 9.458, 23.409], [2.656, 7.706, 23.114], [2.341, 0.924, 16.38], [1.203, 2.153, 20.634], [9.653, 5.876, 21.132], [4.05, 9.627, 14.508], [9.63, 1.276, 15.974], [8.572, 8.735, 12.191], [8.138, 4.71, 15.693], [3.505, 2.088, 17.491], [6.111, 4.704, 11.967], [2.047, 9.948, 17.719], [8.09, 6.041, 16.266], [5.088, 7.5, 13.429], [4.815, 6.214, 13.594], [2.246, 6.501, 12.966], [5.154, 10.481, 14.535], [8.532, 7.132, 15.676], [0.294, 3.925, 17.975], [7.627, 9.412, 18.007], [5.142, 3.653, 16.428], [8.332, 3.485, 16.317], [2.898, 5.452, 17.236], [0.467, 1.037, 15.709], [4.123, 8.442, 13.791], [8.94, 1.898, 13.123], [8.758, 0.283, 16.08], [3.164, 2.127, 14.793], [9.143, 0.858, 19.155], [0.368, 2.166, 10.334], [8.828, 4.108, 11.98], [10.448, 8.744, 15.211]]}, "structure_after_r2SCAN": {"cell_angstrom": [10.5, 10.5, 30.0], "elements": "O Si O O O O O O Si Si O O O Si O O O Si O O Si O O O Si Si O Si Si Si Si O O O O O O Si Si O Si O Si O O O O O Si Si O O O Si O O O Si O O Si O Si O O Si Si O O O O O Hf O O O Hf O O O O O O O O O Hf O Hf O O O O O O O Hf O O O O O Hf O Hf O O O Hf O Hf Hf Hf O O O Hf O Hf Hf O O O Hf Hf O Hf O Hf O O Hf O O O Hf O Hf Hf Hf O Hf O O B B O O O Ba O B B O Ba O O B Ba Ba B O O O Ba O O O O O Ba", "tags": "110000110001111101010001101100011000100010010101110001001001010101101000212111222211222212122122111221111212222212121111211221222122111112122111111111111111111111111111111", "positions_angstrom": [[0.573, 8.591, 12.537], [0.479, 1.505, 8.901], [7.84, 9.416, 5.536], [8.157, 5.403, 7.325], [1.144, 0.239, 5.783], [3.814, 4.537, 5.523], [6.537, 8.928, 10.293], [7.007, 0.866, 9.42], [5.002, 1.686, 6.058], [2.759, 5.348, 6.486], [5.724, 2.92, 5.313], [0.919, 4.486, 11.078], [4.515, 0.12, 9.684], [1.63, 2.997, 11.316], [2.904, 3.639, 12.349], [1.663, 4.246, 14.587], [7.448, 3.324, 8.834], [9.904, 8.114, 11.608], [1.737, 1.59, 7.905], [2.712, 9.802, 14.897], [8.158, 5.497, 5.698], [0.932, 2.723, 5.585], [3.029, 6.828, 5.904], [9.872, 6.484, 11.627], [6.914, 8.944, 11.889], [9.995, 9.21, 8.588], [9.944, 8.617, 10.044], [9.828, 4.946, 11.107], [6.322, 9.556, 6.102], [4.019, 7.942, 6.52], [8.679, 4.283, 8.376], [5.252, 5.618, 9.85], [6.154, 7.744, 12.627], [1.177, 5.092, 6.385], [6.14, 9.698, 7.72], [0.122, 8.522, 5.54], [4.318, 1.026, 12.146], [4.744, 5.787, 8.382], [5.435, 4.437, 5.767], [9.903, 0.354, 8.638], [2.176, 2.997, 13.699], [5.652, 0.36, 5.442], [0.051, 3.935, 6.163], [0.997, 2.312, 12.714], [9.838, 3.474, 7.557], [5.236, 2.593, 10.145], [8.956, 8.503, 7.576], [6.224, 2.254, 13.589], [5.527, 0.875, 13.247], [6.278, 2.24, 8.937], [4.578, 7.365, 7.957], [5.369, 8.294, 5.688], [9.338, 4.465, 5.209], [1.431, 5.219, 15.92], [8.583, 6.984, 5.298], [2.973, 9.179, 6.43], [9.364, 5.073, 9.55], [1.333, 9.26, 6.387], [5.412, 1.902, 7.604], [2.658, 2.035, 10.39], [9.041, 8.372, 5.954], [1.247, 6.632, 15.239], [1.845, 1.586, 6.285], [0.122, 4.661, 16.739], [5.596, 4.886, 7.329], [4.146, 1.437, 10.615], [6.016, 10.064, 9.281], [3.397, 1.702, 5.876], [6.658, -0.057, 12.448], [3.217, 5.222, 8.069], [0.969, 8.95, 7.943], [6.674, 5.241, 5.068], [6.194, 7.36, 24.141], [3.974, 7.463, 18.751], [10.15, 5.622, 24.514], [1.629, 4.229, 19.663], [8.038, 5.578, 18.957], [8.956, 2.168, 20.879], [2.092, 9.118, 24.562], [4.897, 9.109, 24.511], [2.411, 3.862, 22.738], [10.191, 3.873, 22.551], [1.47, 7.014, 19.408], [9.008, 2.411, 15.41], [2.093, 5.612, 24.555], [7.667, 0.363, 22.75], [6.193, 0.361, 24.138], [7.339, 9.114, 24.567], [-0.08, 3.62, 20.491], [10.198, 0.365, 22.554], [6.263, 1.952, 20.709], [10.143, 2.125, 24.505], [2.416, 0.363, 22.746], [4.122, 3.856, 18.808], [4.948, 7.355, 22.552], [7.669, 7.368, 22.756], [2.476, 8.986, 19.063], [6.972, 3.917, 19.462], [6.013, 0.78, 18.517], [4.94, 3.859, 22.545], [2.087, 2.117, 24.556], [0.83, 9.342, 20.118], [5.052, 0.342, 20.321], [8.993, 9.101, 20.976], [2.601, 2.303, 19.038], [10.199, 7.379, 22.562], [0.91, 2.526, 17.553], [7.663, 3.869, 22.744], [3.531, 5.612, 23.028], [7.334, 2.114, 24.556], [8.781, 5.618, 23.04], [0.943, 3.866, 24.134], [2.898, 5.65, 18.946], [4.946, 0.356, 22.55], [6.146, 9.166, 20.126], [4.896, 5.605, 24.506], [5.12, 7.526, 20.476], [7.336, 2.794, 17.038], [10.201, 7.552, 20.347], [5.243, 3.758, 20.496], [4.892, 2.113, 24.503], [9.099, 7.334, 18.749], [3.29, 0.338, 19.307], [0.949, 7.368, 24.144], [0.944, 0.366, 24.139], [3.953, 5.602, 20.815], [3.532, 9.113, 23.033], [7.339, 5.61, 24.565], [8.776, 2.118, 23.031], [6.617, 6.339, 20.051], [10.149, 9.126, 24.525], [3.527, 2.113, 23.026], [3.667, 9.012, 20.944], [3.756, 2.286, 20.857], [7.22, 5.781, 17.174], [7.504, 1.979, 18.978], [9.55, 3.734, 18.594], [6.189, 3.862, 24.133], [9.998, 0.333, 20.402], [8.785, 9.118, 23.045], [2.417, 7.365, 22.749], [2.021, 0.766, 16.134], [0.932, 1.82, 20.227], [9.399, 5.54, 20.742], [3.88, 9.558, 14.33], [9.325, 1.039, 15.658], [8.488, 8.726, 12.131], [7.8, 4.435, 15.309], [3.313, 1.772, 17.237], [6.148, 4.659, 12.026], [1.732, 9.716, 17.388], [7.77, 5.764, 15.888], [5.012, 7.395, 13.344], [4.714, 6.124, 13.56], [2.162, 6.477, 12.862], [4.963, 10.434, 14.44], [8.189, 6.856, 15.283], [0.064, 3.581, 17.595], [7.288, 9.099, 17.662], [4.882, 3.437, 16.189], [8.025, 3.226, 15.962], [2.687, 5.175, 16.954], [0.15, 0.777, 15.353], [4.058, 8.373, 13.622], [8.878, 1.692, 12.845], [8.428, 0.075, 15.789], [2.959, 2.008, 14.63], [8.882, 0.512, 18.788], [0.28, 2.252, 10.246], [8.814, 4.021, 11.885], [10.179, 8.525, 15.176]]}, "run_times": ["melt and quench of 2 cells with the learned potential PET-MAD, 64 runs (171 atoms): 2,115 to 7,243 s each on 4 vCPUs (AMD EPYC, Intel Xeon).", "r²SCAN relaxation, 126 runs (171 atoms): 145 to 894 s each on 16 vCPUs (AMD EPYC, Intel Xeon).", "HSE06 single point, 4 runs (171 atoms): 556 to 896 s each on 16 vCPUs (AMD EPYC, Intel Xeon)."]}